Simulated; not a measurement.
{"material": "Ag(001) on CaSnO₃(001) (orthorhombic perovskite structure)", "family": "metal films on oxides and halides", "design": {"metal": "Ag(001)", "substrate": "CaSnO3(001)"}, "interface": "Ag(001) on CaSnO₃(001) (orthorhombic perovskite structure)", "metal_structure": "fcc", "model": "A clean film on a clean face, at 0 K. It is strained to a common cell with at least six of its atoms to a layer, and never to a smaller one or a multiple of that, even where the two lattices match, so it usually meets the face at many different sites. The work of adhesion is the work to part them, or twice the metal's surface energy if that is less. The contact angle follows from it by the Young–Dupré equation.", "method": "r²SCAN+rVV10 with PAW at 450 eV, in the DFT code. The learned potential PET-MAD searched for the face's reconstruction and the film's placing, and DFT relaxed the lowest that it found, with the ceramic's lower half held and the film's outer layers rigid. There is no dipole correction. Each material's crystal and surface energy, and an insulator's band edges, were calculated once beforehand, and aren't among this design's timed runs.", "check_against_measurements": {"summary": "The work of adhesion was compared with published wetting, mostly read at second hand (Harding 1970, Ogino 1973, Li 1992, Gladkikh 2015, and others). Nearly all is of liquid drops, whose works were divided by 0.78, the median ratio of the liquids' measured tensions to the calculated surface energies. On 46 pairs, changes were 0.73 J/m² off, against 0.84 for predicting none, but changes of substrate alone were no better than predicting none, and Fe, Co and Ni on silica came out about 1 J/m² too low. So the least change is supported only for a change of metal. A single contact angle, fitted to all pairs, does better, at 0.60. Pairs that reacted in the laboratory were left out, though some are allowed here, such as Ti on MgO. The angle was not scored, and the height and the barrier are unchecked. Three pairs that were found later, on Y₂O₃ and BaTiO₃, were missed by 0.4 to 0.6 J/m², and leave those figures nearly as they are. Only 16 of the listed crystals were compared, so the rest are unchecked, as are films of Sb, Bi and compounds.", "properties": {"work of adhesion": {"bar": "missed, with an error in a change of 0.73 J/m² where at most 0.45 was allowed, and 73% of signs right where 80% were needed", "least_change_taken_as_resolved": "0.8 J/m²"}}, "failed": {"a work of adhesion's change between two substrates": "an error in a change of 0.68 J/m², against a bar of 0.45 and 0.60 for predicting no change"}}, "work_of_adhesion_J_per_m2": 1.07, "work_to_part_J_per_m2": 1.07, "work_to_part_before_sides_relax_J_per_m2": 1.4, "work_to_part_by_PET_MAD_J_per_m2": 0.74, "given_back_as_sides_relax_J_per_m2": {"film": 0.02, "ceramic": 0.31}, "contact_angle_degrees": 100, "metal_surface_energy_J_per_m2": 1.29, "ceramic_surface_energy_mean_of_both_faces_J_per_m2": 1.63, "first_layer_above_highest_ceramic_atom_angstrom": 1.91, "first_layer_to_nearest_ceramic_atom": {"Ag–O": {"least_angstrom": 2.19, "mean_angstrom": 2.65, "film_atoms": 16, "film_atoms_near_the_least": 10, "near_means_within_angstrom": 0.35}, "Ag–Ca": {"least_angstrom": 3.18, "mean_angstrom": 3.42, "film_atoms": 16, "film_atoms_near_the_least": 10, "near_means_within_angstrom": 0.35}, "Ag–Sn": {"least_angstrom": 2.98, "mean_angstrom": 3.44, "film_atoms": 16, "film_atoms_near_the_least": 4, "near_means_within_angstrom": 0.35}}, "in_the_top_angstrom_of_a_cell_of_the_bare_face": "3 O, 2 Ca and 2 Sn", "area_angstrom2": 133.9, "film_principal_strains": [0.0241, -0.0162], "angle_as_laid_between_film_shortest_in_plane_bond_and_face_shortest_repeat_degrees": 0.0, "k_mesh": [5, 1, 1], "electron_barrier_with_HSE06_edges_eV": 1.0, "ceramic_HSE06_gap_on_its_mesh_eV": 4.28, "barrier_range_over_the_middle_atoms_eV": 0.58, "barrier_definition": "The bulk's HSE06 conduction edge, lined up on the electrostatic potential at the slab's middle atoms, less the slab's r²SCAN+rVV10 Fermi level. The range is the span of those atoms' line-ups. That span is between single sites of a thin, relaxed slab, and isn't the mean's error. In 173 test designs the innermost atoms alone moved the mean by at most about 0.25 eV.", "bulk_HSE06_and_r2SCAN_edges_seconds_on_16_CPUs": 194, "crystals": ["CaSnO₃ is indexed in Pnma, with a = 5.670 Å, b = 7.870 Å, c = 5.498 Å, as DFT relaxed it. It started from the Crystallography Open Database's entry 9015404, which PET-MAD relaxed first."], "structure_relaxed_by_PET_MAD": {"cell_angstrom": [[5.67, 0.0, 0.0], [0.0, 23.61, 0.0], [0.0, 0.0, 29.389]], "elements": ["O", "O", "O", "O", "O", "O", "O", "O", "O", "Ca", "Ca", "Ca", "Sn", "Sn", "Sn", "Sn", "Sn", "Sn", "Ca", "Ca", "Ca", "O", "O", "O", "O", "O", "O", "O", "O", "O", "O", "O", "O", "O", "O", "O", "O", "O", "O", "Ca", "Ca", "Ca", "Sn", "Sn", "Sn", "Sn", "Sn", "Sn", "Ca", "Ca", "Ca", "O", "O", "O", "O", "O", "O", "O", "O", "O", "O", "O", "O", "O", "O", "O", "O", "O", "O", "Ca", "Ca", "Ca", "Sn", "Sn", "Sn", "Sn", "Sn", "Sn", "Ca", "Ca", "Ca", "O", "O", "O", "O", "O", "O", "O", "O", "O", "O", "O", "O", "O", "O", "O", "O", "O", "O", "Ca", "Ca", "Ca", "Sn", "Sn", "Sn", "Sn", "Sn", "Sn", "Ca", "Ca", "Ca", "O", "O", "O", "O", "O", "O", "O", "O", "O", "Ag", "Ag", "Ag", "Ag", "Ag", "Ag", "Ag", "Ag", "Ag", "Ag", "Ag", "Ag", "Ag", "Ag", "Ag", "Ag", "Ag", "Ag", "Ag", "Ag", "Ag", "Ag", "Ag", "Ag", "Ag", "Ag", "Ag", "Ag", "Ag", "Ag", "Ag", "Ag", "Ag", "Ag", "Ag", "Ag", "Ag", "Ag", "Ag", "Ag", "Ag", "Ag", "Ag", "Ag", "Ag", "Ag", "Ag", "Ag", "Ag", "Ag", "Ag", "Ag", "Ag", "Ag", "Ag", "Ag", "Ag", "Ag", "Ag", "Ag", "Ag", "Ag", "Ag", "Ag"], "positions_angstrom": [[4.706, 3.852, 5.5], [4.706, 11.722, 5.5], [4.706, 19.592, 5.5], [4.706, 0.076, 5.5], [4.706, 7.945, 5.5], [4.706, 15.815, 5.5], [2.537, 5.898, 5.722], [2.537, 13.768, 5.722], [2.537, 21.638, 5.722], [0.12, 1.964, 6.239], [0.12, 9.834, 6.239], [0.12, 17.704, 6.239], [3.008, 23.524, 6.45], [3.008, 7.784, 6.45], [3.008, 15.654, 6.45], [3.008, 4.014, 6.45], [3.008, 11.884, 6.45], [3.008, 19.754, 6.45], [0.145, 5.899, 5.983], [0.145, 13.769, 5.983], [0.145, 21.639, 5.983], [2.511, 1.964, 6.548], [2.511, 9.834, 6.548], [2.511, 17.704, 6.548], [1.186, 4.284, 7.424], [1.186, 12.154, 7.424], [1.186, 20.024, 7.424], [1.186, 7.514, 7.425], [1.186, 15.384, 7.425], [1.186, 23.254, 7.425], [3.879, 4.288, 8.237], [3.879, 12.158, 8.237], [3.879, 20.028, 8.237], [3.878, 7.512, 8.238], [3.878, 15.382, 8.238], [3.878, 23.252, 8.238], [5.418, 1.965, 8.521], [5.418, 9.835, 8.521], [5.418, 17.705, 8.521], [2.519, 5.899, 9.153], [2.519, 13.769, 9.153], [2.519, 21.639, 9.153], [0.018, 0.006, 9.113], [0.018, 7.876, 9.113], [0.018, 15.745, 9.113], [0.017, 3.926, 9.112], [0.017, 11.796, 9.112], [0.017, 19.665, 9.112], [3.108, 1.966, 9.19], [3.108, 9.836, 9.19], [3.108, 17.706, 9.19], [0.235, 5.901, 9.661], [0.235, 13.771, 9.661], [0.235, 21.64, 9.661], [1.697, 3.507, 10.229], [1.697, 11.377, 10.229], [1.697, 19.247, 10.229], [1.697, 0.428, 10.229], [1.697, 8.298, 10.229], [1.697, 16.167, 10.229], [4.574, 3.506, 10.855], [4.566, 11.383, 10.848], [4.558, 19.254, 10.846], [4.557, 0.418, 10.846], [4.567, 8.287, 10.85], [4.572, 16.164, 10.856], [3.086, 5.895, 11.406], [3.086, 13.78, 11.404], [3.078, 21.641, 11.398], [0.274, 1.947, 11.855], [0.267, 9.837, 11.879], [0.275, 17.722, 11.855], [2.849, 0.004, 11.908], [2.853, 7.881, 11.91], [2.86, 15.754, 11.907], [2.862, 3.918, 11.906], [2.853, 11.794, 11.909], [2.85, 19.669, 11.908], [5.419, 5.92, 11.9], [5.416, 13.757, 11.895], [5.396, 21.641, 11.873], [2.574, 1.964, 12.505], [2.588, 9.837, 12.515], [2.575, 17.709, 12.504], [1.154, 4.387, 12.992], [1.132, 12.251, 12.969], [1.092, 20.084, 12.914], [1.139, 7.422, 12.985], [1.144, 15.298, 12.985], [1.088, 23.201, 12.912], [4.008, 4.209, 13.647], [4.043, 12.159, 13.593], [3.999, 19.983, 13.633], [4.046, 7.52, 13.594], [4.001, 15.469, 13.654], [3.999, 23.299, 13.632], [5.443, 1.955, 14.373], [5.448, 9.84, 14.324], [5.442, 17.719, 14.377], [2.86, 5.914, 14.719], [2.878, 13.759, 14.746], [2.956, 21.641, 14.892], [0.133, 23.544, 14.649], [0.115, 7.822, 14.709], [0.132, 15.704, 14.677], [0.132, 3.969, 14.677], [0.119, 11.855, 14.692], [0.133, 19.739, 14.648], [3.049, 1.955, 14.727], [3.057, 9.833, 14.753], [3.05, 17.718, 14.725], [5.376, 5.862, 15.409], [5.375, 13.808, 15.404], [5.358, 21.64, 15.395], [1.836, 3.789, 15.748], [1.917, 11.705, 15.584], [1.876, 19.56, 15.62], [1.88, 0.108, 15.612], [1.92, 7.961, 15.595], [1.834, 15.884, 15.751], [7.466, 40.847, 17.731], [7.511, 37.938, 17.77], [7.499, 34.958, 17.766], [7.49, 31.992, 17.765], [7.503, 28.999, 17.76], [7.471, 26.088, 17.737], [7.538, 23.143, 17.779], [7.533, 43.797, 17.779], [10.315, 40.832, 17.73], [10.354, 37.873, 17.704], [10.333, 34.898, 17.648], [10.325, 32.018, 17.639], [10.345, 29.05, 17.703], [10.319, 26.09, 17.729], [10.366, 23.18, 17.688], [10.362, 43.746, 17.692], [8.924, 42.309, 19.767], [8.934, 39.357, 19.764], [8.937, 36.418, 19.746], [8.92, 33.464, 19.765], [8.932, 30.511, 19.743], [8.932, 27.574, 19.762], [8.927, 24.621, 19.768], [8.949, 21.66, 19.752], [6.094, 42.315, 19.769], [6.08, 39.365, 19.788], [6.093, 36.41, 19.762], [6.089, 33.464, 19.756], [6.088, 30.519, 19.759], [6.079, 27.566, 19.788], [6.096, 24.615, 19.77], [6.108, 21.661, 19.752], [7.514, 40.842, 21.851], [7.514, 37.891, 21.851], [7.514, 34.94, 21.851], [7.514, 31.988, 21.851], [7.514, 29.037, 21.851], [7.514, 26.086, 21.851], [7.514, 23.135, 21.851], [7.514, 43.793, 21.851], [10.35, 40.842, 21.851], [10.35, 37.891, 21.851], [10.35, 34.94, 21.851], [10.35, 31.988, 21.851], [10.35, 29.037, 21.851], [10.35, 26.086, 21.851], [10.35, 23.135, 21.851], [10.35, 43.793, 21.851], [8.932, 42.318, 23.889], [8.932, 39.366, 23.889], [8.932, 36.415, 23.889], [8.932, 33.464, 23.889], [8.932, 30.513, 23.889], [8.932, 27.562, 23.889], [8.932, 24.61, 23.889], [8.932, 21.659, 23.889], [6.097, 42.318, 23.889], [6.097, 39.366, 23.889], [6.097, 36.415, 23.889], [6.097, 33.464, 23.889], [6.097, 30.513, 23.889], [6.097, 27.562, 23.889], [6.097, 24.61, 23.889], [6.097, 21.659, 23.889]]}, "structure_relaxed_by_DFT": {"cell_angstrom": [[5.67, 0.0, 0.0], [0.0, 23.61, 0.0], [0.0, 0.0, 29.389]], "elements": ["O", "O", "O", "O", "O", "O", "O", "O", "O", "Ca", "Ca", "Ca", "Sn", "Sn", "Sn", "Sn", "Sn", "Sn", "Ca", "Ca", "Ca", "O", "O", "O", "O", "O", "O", "O", "O", "O", "O", "O", "O", "O", "O", "O", "O", "O", "O", "Ca", "Ca", "Ca", "Sn", "Sn", "Sn", "Sn", "Sn", "Sn", "Ca", "Ca", "Ca", "O", "O", "O", "O", "O", "O", "O", "O", "O", "O", "O", "O", "O", "O", "O", "O", "O", "O", "Ca", "Ca", "Ca", "Sn", "Sn", "Sn", "Sn", "Sn", "Sn", "Ca", "Ca", "Ca", "O", "O", "O", "O", "O", "O", "O", "O", "O", "O", "O", "O", "O", "O", "O", "O", "O", "O", "Ca", "Ca", "Ca", "Sn", "Sn", "Sn", "Sn", "Sn", "Sn", "Ca", "Ca", "Ca", "O", "O", "O", "O", "O", "O", "O", "O", "O", "Ag", "Ag", "Ag", "Ag", "Ag", "Ag", "Ag", "Ag", "Ag", "Ag", "Ag", "Ag", "Ag", "Ag", "Ag", "Ag", "Ag", "Ag", "Ag", "Ag", "Ag", "Ag", "Ag", "Ag", "Ag", "Ag", "Ag", "Ag", "Ag", "Ag", "Ag", "Ag", "Ag", "Ag", "Ag", "Ag", "Ag", "Ag", "Ag", "Ag", "Ag", "Ag", "Ag", "Ag", "Ag", "Ag", "Ag", "Ag", "Ag", "Ag", "Ag", "Ag", "Ag", "Ag", "Ag", "Ag", "Ag", "Ag", "Ag", "Ag", "Ag", "Ag", "Ag", "Ag"], "positions_angstrom": [[4.706, 3.852, 5.5], [4.706, 11.722, 5.5], [4.706, 19.592, 5.5], [4.706, 0.076, 5.5], [4.706, 7.945, 5.5], [4.706, 15.815, 5.5], [2.537, 5.898, 5.722], [2.537, 13.768, 5.722], [2.537, 21.638, 5.722], [0.12, 1.964, 6.239], [0.12, 9.834, 6.239], [0.12, 17.704, 6.239], [3.008, 23.524, 6.45], [3.008, 7.784, 6.45], [3.008, 15.654, 6.45], [3.008, 4.014, 6.45], [3.008, 11.884, 6.45], [3.008, 19.754, 6.45], [0.145, 5.899, 5.983], [0.145, 13.769, 5.983], [0.145, 21.639, 5.983], [2.511, 1.964, 6.548], [2.511, 9.834, 6.548], [2.511, 17.704, 6.548], [1.186, 4.284, 7.424], [1.186, 12.154, 7.424], [1.186, 20.024, 7.424], [1.186, 7.514, 7.425], [1.186, 15.384, 7.425], [1.186, 23.254, 7.425], [3.879, 4.288, 8.237], [3.879, 12.158, 8.237], [3.879, 20.028, 8.237], [3.878, 7.512, 8.238], [3.878, 15.382, 8.238], [3.878, 23.252, 8.238], [5.418, 1.965, 8.521], [5.418, 9.835, 8.521], [5.418, 17.705, 8.521], [2.519, 5.899, 9.153], [2.519, 13.769, 9.153], [2.519, 21.639, 9.153], [0.018, 0.006, 9.113], [0.018, 7.876, 9.113], [0.018, 15.745, 9.113], [0.017, 3.926, 9.112], [0.017, 11.796, 9.112], [0.017, 19.665, 9.112], [3.108, 1.966, 9.19], [3.108, 9.836, 9.19], [3.108, 17.706, 9.19], [0.235, 5.901, 9.661], [0.235, 13.771, 9.661], [0.235, 21.64, 9.661], [1.697, 3.507, 10.229], [1.697, 11.377, 10.229], [1.697, 19.247, 10.229], [1.697, 0.428, 10.229], [1.697, 8.298, 10.229], [1.697, 16.167, 10.229], [4.562, 3.484, 10.816], [4.55, 11.37, 10.808], [4.543, 19.236, 10.804], [4.543, 0.434, 10.806], [4.552, 8.302, 10.808], [4.562, 16.186, 10.816], [3.093, 5.892, 11.355], [3.091, 13.778, 11.358], [3.079, 21.641, 11.359], [0.273, 1.938, 11.864], [0.273, 9.837, 11.87], [0.274, 17.73, 11.862], [2.848, -0.002, 11.908], [2.853, 7.87, 11.908], [2.867, 15.745, 11.895], [2.868, 3.926, 11.895], [2.852, 11.8, 11.911], [2.85, 19.674, 11.906], [5.405, 5.933, 11.936], [5.407, 13.735, 11.941], [5.388, 21.644, 11.934], [2.587, 1.968, 12.47], [2.606, 9.834, 12.477], [2.586, 17.704, 12.468], [1.169, 4.392, 12.965], [1.146, 12.244, 12.98], [1.109, 20.082, 12.925], [1.146, 7.424, 12.971], [1.168, 15.282, 12.967], [1.106, 23.206, 12.929], [4.034, 4.246, 13.582], [4.078, 12.2, 13.52], [4.045, 20.016, 13.549], [4.074, 7.469, 13.521], [4.031, 15.429, 13.584], [4.046, 23.262, 13.549], [5.472, 1.98, 14.268], [5.475, 9.831, 14.196], [5.472, 17.696, 14.266], [2.882, 5.922, 14.697], [2.879, 13.745, 14.692], [2.953, 21.64, 14.794], [0.137, 23.577, 14.694], [0.117, 7.851, 14.721], [0.149, 15.71, 14.66], [0.152, 3.963, 14.655], [0.115, 11.815, 14.733], [0.141, 19.703, 14.683], [3.086, 1.963, 14.678], [3.092, 9.832, 14.702], [3.086, 17.704, 14.675], [5.4, 5.841, 15.393], [5.403, 13.83, 15.393], [5.382, 21.633, 15.385], [1.887, 3.796, 15.7], [1.984, 11.696, 15.525], [1.959, 19.54, 15.552], [1.964, 0.124, 15.547], [1.976, 7.969, 15.529], [1.886, 15.881, 15.704], [7.528, 40.856, 17.622], [7.516, 37.933, 17.65], [7.586, 34.959, 17.684], [7.582, 31.966, 17.685], [7.511, 28.995, 17.654], [7.528, 26.072, 17.628], [7.596, 23.137, 17.683], [7.592, 43.79, 17.681], [10.38, 40.855, 17.607], [10.358, 37.901, 17.62], [10.419, 34.911, 17.481], [10.413, 32.017, 17.503], [10.353, 29.027, 17.627], [10.38, 26.069, 17.612], [10.425, 23.199, 17.524], [10.422, 43.735, 17.532], [8.973, 42.312, 19.648], [8.96, 39.365, 19.638], [8.972, 36.42, 19.631], [8.989, 33.466, 19.636], [8.967, 30.506, 19.636], [8.959, 27.562, 19.639], [8.974, 24.614, 19.651], [9.0, 21.659, 19.616], [6.132, 42.319, 19.65], [6.111, 39.375, 19.662], [6.122, 36.407, 19.641], [6.136, 33.466, 19.632], [6.119, 30.52, 19.645], [6.11, 27.552, 19.664], [6.133, 24.606, 19.652], [6.14, 21.659, 19.626], [7.542, 40.842, 21.678], [7.542, 37.891, 21.678], [7.542, 34.94, 21.678], [7.542, 31.988, 21.678], [7.542, 29.037, 21.678], [7.542, 26.086, 21.678], [7.542, 23.135, 21.678], [7.542, 43.793, 21.678], [10.377, 40.842, 21.678], [10.377, 37.891, 21.678], [10.377, 34.94, 21.678], [10.377, 31.988, 21.678], [10.377, 29.037, 21.678], [10.377, 26.086, 21.678], [10.377, 23.135, 21.678], [10.377, 43.793, 21.678], [8.96, 42.318, 23.716], [8.96, 39.366, 23.716], [8.96, 36.415, 23.716], [8.96, 33.464, 23.716], [8.96, 30.513, 23.716], [8.96, 27.562, 23.716], [8.96, 24.61, 23.716], [8.96, 21.659, 23.716], [6.125, 42.318, 23.716], [6.125, 39.366, 23.716], [6.125, 36.415, 23.716], [6.125, 33.464, 23.716], [6.125, 30.513, 23.716], [6.125, 27.562, 23.716], [6.125, 24.61, 23.716], [6.125, 21.659, 23.716]]}, "run_times": ["search of a film's placings with PET-MAD (184 atoms): 120 s on 16 vCPUs (AMD EPYC).", "r²SCAN+rVV10 relaxation of a slab, 5 runs (64 to 184 atoms): 52 to 590 s each on 16 vCPUs (AMD EPYC, Intel Xeon).", "r²SCAN+rVV10 levels of a slab (184 atoms): 146 s on 16 vCPUs (AMD EPYC)."]}